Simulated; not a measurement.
{"formula": "Pa2IrS6", "space_group": "P2_1/c", "property": "magnetic ground state among collinear orders", "method": {"name": "r²SCAN", "program": "dft", "known_error": "On compounds of Ce, Yb and the actinides in our tests, it told rightly whether a magnet has a net moment or is an antiferromagnet in 29 of 41, and gave moments to 30 of 43 that have no magnetic order. Its competing phases and elements may have used any of our builds. Put on one zero, their energies agreed within 0.13 meV per atom in nine of ten, but about one magnetic run in fifty ended in another state."}, "notes": ["The moments are spins alone, and a site's is that within a sphere whose radius is about 0.4 of its atom's shortest bond.", "The values with spin–orbit coupling rest on a further run, with no atom moved and the spins started along c. All the others leave it out.", "The polarisation is averaged over about 0.1 eV.", "Few compounds of Pa have been made, so a missing competing phase is likelier than usual.", "A partly filled 5f shell has several states in r²SCAN, and a calculation can end in one that is up to 0.1 eV per atom above the lowest, with another gap and another ranking of the magnetic orders.", "The moments on protactinium are the spins alone, without the orbital moment, which opposes the spin and is usually as large or larger. The real moments on protactinium, and their order, may be quite different, or they may vanish.", "r²SCAN can give a metal moments that are too large, or that the real one lacks, and can choose the wrong order."], "caution": "Some of these results are doubtful; see the notes after them.", "values": {"magnetic_order": "ferromagnetic", "kind_of_order_is_decided_in_this_method": true, "net_moment_μB_per_formula_unit": 1.0, "magnetisation_T": 0.064, "site_moments_μB": {"Pa": [0.66, 0.22], "Ir": 0.03}, "spin_polarisation_at_fermi_level_percent": 100, "whole_band_gap_of_the_insulating_spin_eV": 1.11, "with_spin_orbit": {"sizes_of_spin_moments_μB": {"Pa": {"from": 0.24, "to": 0.45}}, "net_spin_moment_μB_per_formula_unit": 0.79}, "without_it_on_the_same_k_points": {"sizes_of_spin_moments_μB": {"Pa": {"from": 0.22, "to": 0.66}}, "net_spin_moment_μB_per_formula_unit": 1.0}, "list_of_orders": [{"order": "parallel spins", "energy_meV_per_magnetic_atom": 0}, {"order": "spins opposed in half of the Pa–Pa pairs at 4.22 Å, none at 4.69 Å, all at 4.73 Å, half at 5.07 Å, half at 5.48 Å, half at 5.60 Å and none at 6.02 Å", "energy_meV_per_magnetic_atom": 12.5}, {"order": "spins opposed in all of the Pa–Pa pairs at 4.69 Å, all at 4.73 Å and all at 6.02 Å (0.6 μB on only half of the Pa)", "energy_meV_per_magnetic_atom": 12.7}, {"order": "spins opposed in half of the Pa–Pa pairs at 4.22 Å, all at 4.69 Å, none at 4.73 Å, half at 5.07 Å, half at 5.48 Å, half at 5.60 Å and none at 6.02 Å", "energy_meV_per_magnetic_atom": 14.4}, {"order": "spins opposed in none of the Pa–Pa pairs at 4.22 Å, all at 4.69 Å, all at 4.73 Å, none at 5.07 Å, all at 5.48 Å, all at 5.60 Å and none at 6.02 Å", "energy_meV_per_magnetic_atom": 27}]}, "structure": {"cell": {"a": 6.048, "b": 7.015, "c": 10.413, "beta": 123.97}, "sites": [["Pa", "4e", 0.2003, 0.1251, 0.7518], ["Ir", "2a", 0, 0, 0], ["S", "4e", 0.0956, 0.1911, 0.4445], ["S", "4e", 0.279, 0.6741, 0.4437], ["S", "4e", 0.3896, 0.0325, 0.2554]], "relaxed_in": "r²SCAN", "starting_structure": "a calculated one from the Alexandria database"}, "ground_state": {"method": "r²SCAN", "program": "dft", "energy_above_hull_meV_per_atom": 0}, "notes_on_the_results": {"notes": ["By their coarse meshes of k-points, the list's energies can be several meV off.", "The pairs that S bridges at over 140° are Pa–S–Pa at 5.49 Å (151°) and 5.62 Å (151°).", "This is the lowest state found from 13 collinear starts. The list's distances and energies, per magnetic atom, are from rougher runs with fewer k-points, on the structure to which parallel spins first relaxed. With the two compared states relaxed and with the full k-points, the best other state (spins opposed in all of the pairs at 4.69 Å, all at 4.73 Å and all at 6.02 Å) lies 6.8 meV per magnetic atom higher. The list leaves out further states, from +15.0 up. The atoms that count as magnetic here are half of the Pa.", "Parallel spins gain 14.8 meV per magnetic atom by a distortion that changes the crystal's symmetry, to which an opposed order led, and the comparison allows for that. Much of that gain may come from another filling of the f orbitals, and not from the atoms' moves.", "A distortion to a lower symmetry strains the crystal by up to 0.2% and shifts atoms by up to 0.04 Å, which is averaged out in the structure that is given. Before that averaging, half of Pa has 8 S at 2.63 to 2.99 Å and half has 8 S at 2.68 to 2.99 Å.", "It is a half-metal, with its gap in the minority spin. r²SCAN puts the filled 5f levels of protactinium too high and the empty ones too low, which can close a gap, and then makes its magnetic order and spin polarisation unreliable.", "Spin–orbit coupling takes the ground state's density of states at the Fermi level from 0.28 to 0.67 per eV per atom. So large a change may come from a sharp peak, and is then unreliable."]}}